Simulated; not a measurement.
{"formula": "GaPuCl5", "space_group": "C2/c", "property": "effective masses", "method": {"name": "r²SCAN+rVV10 without spin–orbit coupling or phonons, as the bare bands' conductivity masses, averaged over each edge's carriers at 300 K", "program": "The DFT code and BoltzTraP2 26.3.1"}, "notes": ["A carrier's mass is the harmonic mean over directions.", "The distance to the next band is the least at one k-point, among the states within 0.1 eV of the edge.", "The moments are held in their order, which a real crystal may have lost at 300 K. Another order, even of nearly the same energy, can halve or double a heavy mass.", "In reality an actinide's 5f bands are much changed by spin–orbit coupling and by correlation, which are left out, so the figures for any edge that is made of them are only a rough guide.", "The remaining notes are on the crystal's structure and ground state.", "A partly filled 5f shell has several states in r²SCAN, and a calculation can end in one that is up to 0.1 eV per atom above the lowest, with another gap and another ranking of the magnetic orders.", "r²SCAN puts the filled 5f levels of plutonium too high and the empty ones too low, so the real gap may be much wider than r²SCAN's, as it was by 1.5 to 2 eV in our tests of three dioxides.", "The ground state's two gaps alone don't show whether spin–orbit coupling has inverted the bands.", "With spin–orbit coupling a gap in r²SCAN+rVV10 is usually too narrow, unless the bands are inverted, so it needn't be nearer the real one than the gap without.", "r²SCAN+rVV10 can choose the wrong magnetic order, or give one to a crystal that really has none."], "caution": "Some of these results are doubtful; see the notes after them.", "values": {"electron_mass_mₑ": 1.2, "electron_masses_by_direction_mₑ": {"at 3° from the normal to the bc plane": 0.7, "along b": 1.4, "at 3° from c": 2.5}, "electron_density_of_states_mass_mₑ": 1.2, "effective_density_of_conduction_states_at_300_K_per_cm3": 3.1e+19, "distance_to_the_next_conduction_band_of_its_spin_eV": 0.05, "hole_mass_mₑ": 4.9, "hole_masses_by_direction_mₑ": {"normal to the bc plane": 3.5, "along b": 5.4, "along c": 7.3}, "hole_density_of_states_mass_mₑ": 4.2, "effective_density_of_valence_states_at_300_K_per_cm3": 2.2e+20, "distance_to_the_next_valence_band_of_its_spin_eV": 0.03}, "structure": {"cell": {"a": 11.06, "b": 8.445, "c": 10.349, "beta": 118.71}, "sites": [["Ga", "4e", 0, 0.5245, 0.25], ["Pu", "4a", 0, 0, 0], ["Cl", "4e", 0, 0.0986, 0.25], ["Cl", "8f", 0.0536, 0.307, 0.9484], ["Cl", "8f", 0.2689, 0.0714, 0.6737]], "relaxed_in": "r²SCAN+rVV10", "starting_structure": "a guess, made by putting other elements into a known structure and scaling its cell"}, "ground_state": {"method": "r²SCAN+rVV10", "program": "dft", "energy_above_hull_meV_per_atom": 245, "magnetic_order": "antiferromagnetic", "kind_of_order_is_decided_in_this_method": false}, "notes_on_the_results": {"notes": ["The magnetic cell is twice as large as the crystal's primitive cell. That folds the bands, so the next band can be the same one, brought from another wavevector.", "The remaining notes are on the crystal's structure and ground state.", "The crystal's relaxation moved far from the starting structure.", "Started from a learned potential's guess instead, DFT relaxes the crystal into another form, with space group C2 and 26.97 Å³ per atom, which is 140 meV per atom lower, and which the energy above the hull doesn't count.", "The ground state's moments on plutonium are the spins alone, without the orbital moments that spin–orbit coupling brings. The real moments on plutonium, and their order, may be quite different, or they may vanish."], "on_the_method": {"known_error": "We have no test on magnets or on bands as narrow as its holes', whose masses depend strongly on the functional, and whose real carriers often hop as small polarons."}}, "run_times": {"this_property": ["r²SCAN+rVV10 single point with band energies, 6 runs (28 atoms, 48 k-points, spin-polarised): from 2.2 min (bands at 12 k-points) to 8.2 min (bands at 320 k-points) on 16 vCPUs (Intel Xeon), summing to 32 min.", "BoltzTraP2, band interpolation and Boltzmann transport (28 atoms, 24 bands, 428 irreducible k-points): 13 s on 4 vCPUs (AMD EPYC).", "Together these used 8.6 vCPU-hours."]}}